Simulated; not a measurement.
{"formula": "AgZn3InS5", "space_group": "P1", "property": "point defect", "of": {"defect": "Mn on Zn's site", "site": ["Zn", "1a", 0.4951, 0.9396, 0.7926]}, "method": {"name": "DD-RSH-CAM supercell at one k-point, with the atoms held where r²SCAN left them after a search in PBEsol, and corrected for its size", "program": "VASP 6.6.1, with our DFT code for the band gap and the permittivities, and pydefect 0.10.1 for the correction", "known_error": "Only four levels of V to Ni in semiconductors were checked, which were 0.5 eV from measured ones on average and up to 1.2."}, "notes": ["VASP then ran DD-RSH-CAM on four of the defect's structures and on the perfect cell, with the atoms held. Those are the states that were stable in r²SCAN or might become so, with any other spin that lay lowest in PBEsol but that neither of the two could hold, and the hybrid hasn't tested any other charge. The valence-band top is the perfect cell's highest level, moved by r²SCAN's step from its k-point to the true top, and the gap of 3.0 eV is DD-RSH-CAM's by our DFT code. DD-RSH-CAM's share of exact exchange falls from 100% at short range to 17% at long range, which is the inverse of the crystal's electronic permittivity, and is half way between at 0.4 Å.", "Where Mn has a partly filled d or f shell, its levels are less sure, since its structures and spins come from semilocal functionals, and a hybrid too can misplace such a shell.", "Only the nearest neighbours are listed, so longer bonds may be left out.", "The remaining notes are on the crystal's structure and ground state.", "r²SCAN puts Cu's and Ag's filled d levels too high, so such a compound's gap is typically 0.6 to 1.1 eV too narrow, and can close."], "caution": "Some of these results are doubtful; see the notes after them.", "structure": {"cell": {"a": 6.433, "b": 6.788, "c": 10.397, "alpha": 70.84, "beta": 89.95, "gamma": 89.91}, "sites": [["Ag", "1a", 0, 0, 0], ["Ag", "1a", 0.498, 0.5224, 0.6046], ["Zn", "1a", 0.0013, 0.1942, 0.5921], ["Zn", "1a", 0.4951, 0.9396, 0.7926], ["Zn", "1a", 0.4966, 0.3366, 0.0077], ["Zn", "1a", 0.496, 0.1272, 0.4069], ["Zn", "1a", 0.9893, 0.3921, 0.2111], ["Zn", "1a", 0.9945, 0.8012, 0.4052], ["In", "1a", 0.4966, 0.7371, 0.1987], ["In", "1a", 0.9962, 0.603, 0.803], ["S", "1a", 0.3585, 0.8151, 0.3969], ["S", "1a", 0.3602, 0.1768, 0.5982], ["S", "1a", 0.3605, 0.3867, 0.2072], ["S", "1a", 0.3802, 0.6019, 0.8181], ["S", "1a", 0.3932, 0.0177, 0.9891], ["S", "1a", 0.8579, 0.9498, 0.785], ["S", "1a", 0.8591, 0.3456, 0.0143], ["S", "1a", 0.8622, 0.1266, 0.4004], ["S", "1a", 0.8807, 0.7168, 0.2165], ["S", "1a", 0.8926, 0.5239, 0.596]], "relaxed_in": "r²SCAN", "starting_structure": "a calculated one from the Materials Project"}, "values": {"host_band_gap_eV": 3.03, "stable_charges": [0], "transition_levels": []}, "ground_state": {"method": "r²SCAN", "program": "our DFT code", "energy_above_hull_meV_per_atom": 15, "magnetic_order": "none"}, "notes_on_the_results": {"notes": ["Charges from +3 to −1 were calculated, in a supercell of 80 atoms whose images lie 12.2 Å apart. There, at one mean-value k-point, away from Γ, VASP relaxed 26 defect structures with PBEsol, and then, with r²SCAN, the best at each charge that the defect held. A relaxation stops, often at its first step in the second functional, once it is predicted to gain under 4 meV more in the first or 8 meV in the second, and that gain is counted. One that runs out of steps may have up to 50 meV left. The size correction (after Kumagai and Oba) uses a static permittivity of 8.7 to 9.1 by axis. Of three sites it is on the one that is lowest at a charge of +3, by 0.20 and 0.34 eV in PBEsol. Its other charges were started only there, and on another site its levels may differ. Of the six sites that Zn has, only three were calculated.", "The defect is neutral at every Fermi level, with no level found in the gap. No positive state was found to be stable in the gap (though the crossing (+1/0) lies only 0.01 eV inside the valence band). No negative state was found to be stable in the gap.", "Counting from the valence-band top, the study from r²SCAN's energies, in HSE06's gap of 2.4 eV, has (+1/0) at 0.35 eV. That puts (+1/0) 2.06 eV below HSE06's conduction-band bottom.", "At a charge of 0, with five unpaired electrons and 99% of the atoms' spin on one Mn, it has 4 S at 2.38 to 2.42 Å, where Zn had 4 S at 2.30 to 2.36 Å.", "In DD-RSH-CAM some of the charge is in a band at a charge of −1, so that state is left out.", "At a charge of +2, DD-RSH-CAM leaves a force of 0.8 eV/Å, net of any in the perfect cell, on an atom of a localised state that misses being stable by 0.35 eV, so that state might gain up to some tenths of an eV by relaxing."]}, "run_times": {"this_property": ["Our DFT code, r²SCAN DFPT permittivity and Born charges with their ground state (20 atoms, 36 k-points, further k-points of its own for the field's response): 1.9 min on 16 vCPUs (AMD EPYC).", "Our DFT code, RPA@r²SCAN dielectric matrix at one q-point with its ground state (20 atoms, 2 k-points, 1,789 empty bands, 150 eV screening cutoff): 1.7 min on 16 vCPUs (Intel Xeon).", "Our DFT code, DD-RSH-CAM single point (20 atoms, 24 k-points): 98 s on 32 vCPUs (AMD EPYC).", "Our DFT code, r²SCAN single point (20 atoms, 24 k-points): 15 s on 4 vCPUs (AMD EPYC).", "Our DFT code, HSE06 single point (20 atoms, 24 k-points): 79 s on 32 vCPUs (AMD EPYC).", "Our DFT code, r²SCAN single point with band energies (20 atoms, 54 k-points, bands at 4 k-points): 31 s on 4 vCPUs (AMD EPYC).", "Our DFT code, r²SCAN DFPT Γ-point phonons, permittivity and Born charges with their ground state (20 atoms, 36 k-points, further k-points of its own for the field's response): 11 s on one H100 GPU.", "pydefect, finite-size charge corrections, 31 runs: 1 to 4 s each on 4 vCPUs, summing to 66 s.", "Its runs, timed or not, include those on the perfect crystal, and the semilocal search for the defect's structures."]}}